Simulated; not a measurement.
{"reaction": "TaCl5 + SiH4 → TaHCl4 + SiH3Cl", "what": "Exchange of Cl in tantalum pentachloride with SiH4, giving the hydride and SiH3–Cl, in the gas", "about": "Each species is calculated as one uncharged molecule in vacuum, in its lowest form found, whatever its form in a real solid, liquid or vapour. Molecules are chosen to fill series, and some have never been made.", "series": ["Exchange of Cl in MCl5 with SiH4, giving the hydride and SiH3–Cl, in the gas", "Exchange of X in TaX5 with SiH4, giving the hydride and SiH3–X, in the gas", "Exchange of Cl in TaCl5 with a co-reactant, in the gas"], "method": {"program": "The DFT code, in Gaussian basis sets, with all electrons and scalar relativity (X2C).", "structures": "Shapes, conformers and spins were searched with the learned potential OrbMol-v2. The lowest few of each spin were then relaxed in PBE0-D3(BJ), which also gave the harmonic vibrations. That used x2c-TZVPPall on C and H, and the energies' basis on other atoms.", "energies": "Single points on those structures, each with a search for lower electronic states, in x2c-TZVPPall (quadruple zeta from K on) with added diffuse functions, and with no counterpoise correction. Open shells are unrestricted, and so is a singlet where that lowers it. Each species has the spin that is lowest in ωB97M-V, which is the main method. ωB97M(2) is a double hybrid.", "CCSD(T)": "On restricted Hartree–Fock orbitals, in x2c-TZVPPall, plus MP2's change on going to x2c-QZVPPall with added diffuse functions. Hf to Hg instead have cc-pwCVTZ-PP and cc-pwCVQZ-PP, with core potentials. The valence is correlated, with any shells just under it, and the rest is frozen. It isn't extrapolated to a complete basis.", "thermal_terms": "An ideal gas at 1 bar, of rigid rotors with PBE0-D3(BJ)'s unscaled harmonic vibrations. The entropy of modes under about 100 cm⁻¹ is damped by Grimme's formula. Only one conformer counts, so entropies and free energies of floppy molecules are rough. All the methods share these terms, and the spin–orbit shift.", "charges_and_bond_orders": "Intrinsic charges and spin populations come from the DFT code's own form of intrinsic atomic orbitals, and bond orders are Wiberg–Mayer indices in similar orbitals.", "spin_orbit_coupling": "Its shift is that of self-consistent two-component PBE0, in a triple-zeta basis with spin–orbit core potentials on heavy atoms. A light degenerate radical has its first-order lowering instead, and a free F, Cl or Br atom has its hydride's shift plus that lowering (an atom's from the DFT code's built-in PBE atom)."}, "check_against_measurements": "This reaction counts as unchecked, as the check had too few cases like it. On 30 measured exchange enthalpies (nearly all the mean, per ligand, of replacing all of a centre's halides, methyls or hydrides with HF or water), ωB97M-V is off by a mean of 5 kJ/mol (11%), and passes the marks that were set beforehand.", "check_of_the_search": "Of 139 random reactions that were searched again, with 2.5 times the effort and other random starts, 0 of 263 species and 2 of 32 saddles came out over 4 kJ/mol lower. The largest fall in a barrier was 41 kJ/mol (13%). The reaction enthalpies moved by a mean of 0.1 kJ/mol (0.04%). That leaves out 1 whose repeat hadn't ended.", "products_less_reactants": {"enthalpy_at_298_K_kJ_per_mol": {"ωB97M-V": 30.4, "PBE0-D3(BJ)": 35.8, "r²SCAN-D4": 41.4, "ωB97M(2)": 37.1, "CCSD(T)": 36.4}, "agreement": "The 5 values agree on its sign. They span 11 kJ/mol, or 36% of ωB97M-V's.", "its_parts_kJ_per_mol": {"ωB97M-V electronic energy": 29.8, "spin–orbit shift": -0.4, "PBE0-D3(BJ) zero-point energy": 3.8, "heating to 298 K": -2.7}, "PBE0-D3(BJ)_entropy_at_298_K_J_per_mol_K": 29, "ωB97M-V_Gibbs_energy_at_1_bar_kJ_per_mol": {"298 K": 22, "500 K": 16, "700 K": 10}, "D3(BJ)_dispersion's_part_of_PBE0's_value_kJ_per_mol": 3.9}, "barrier": {"path": "One step, in the reactant's spin, in which one molecule of silane passes a hydrogen to the centre and takes the ligand, through a four-membered ring. No other mechanism was searched, and one may be faster.", "search": "It's the lowest found in 16 tries with the learned potential OrbMol-v2, refined in PBE0-D3(BJ). It was followed downhill to both sides in PBE0-D3(BJ) too.", "check_against_measurements": "This kind of step is unchecked, as the check had no such case. A check on 9 measured activation energies (of β-hydride elimination from alkyls of B, Al and Ga, and of the decay of SiH4, Si2H6 and GeH4) missed its marks, as only 5 gave a saddle in PBE0. With ωB97M-V added for such saddles, 9 of the same cases give one, and ωB97M-V is off by a mean of 10 kJ/mol (6.3%), and most on Si2H6, whose saddle lies under its products. Its changes between like molecules are 83% off, and too few are clear for a verdict.", "from_the_separate_reactants_to_the_saddle_without_tunnelling": {"enthalpy_at_298_K_kJ_per_mol": {"ωB97M-V": 72.3, "PBE0-D3(BJ)": 66.2, "r²SCAN-D4": 73.6, "ωB97M(2)": 73.9, "CCSD(T)": 76.4}, "agreement": "The 5 values agree on its sign. They span 10 kJ/mol, or 14% of ωB97M-V's.", "its_parts_kJ_per_mol": {"ωB97M-V electronic energy": 68.3, "spin–orbit shift": 0.3, "PBE0-D3(BJ) zero-point energy": 7.2, "heating to 298 K": -3.5}, "PBE0-D3(BJ)_entropy_at_298_K_J_per_mol_K": -135, "ωB97M-V_Gibbs_energy_at_1_bar_kJ_per_mol": {"298 K": 112, "500 K": 141, "700 K": 169}, "D3(BJ)_dispersion's_part_of_PBE0's_value_kJ_per_mol": -17.7}, "saddle_in_PBE0-D3(BJ)": {"imaginary_wavenumber_cm⁻¹": 262, "breaking": [{"bond": "Si–H", "length_Å": 1.702, "order": 0.39}, {"bond": "Ta–Cl", "length_Å": 2.533, "order": 0.49}], "forming": [{"bond": "Ta–H", "length_Å": 1.848, "order": 0.4}, {"bond": "Cl–Si", "length_Å": 2.36, "order": 0.44}], "moving_hydrogen's_intrinsic_charge_e": -0.21, "centre's_intrinsic_charge_e": 1.25, "atoms_Å": "Ta 0.000 0.000 0.000; Cl -1.507 -1.058 -1.739; Cl 1.761 -0.777 -1.253; Cl -0.414 1.960 -1.073; Cl -1.844 -0.064 1.398; Cl 1.363 0.527 1.731; Si -1.310 -2.916 -0.297; H -0.137 -1.823 0.275; H -0.308 -3.681 -1.066; H -2.695 -3.230 -0.729; H -1.321 -3.293 1.144"}}, "rates": {"method": "Transition-state theory for this one path, with no tunnelling or recrossing, for a free precursor molecule in 100 Pa of the co-reactant. It's capped where the step or its reverse would outrun the collisions of hard spheres 5 Å across. It's the forward rate alone, in the high-pressure limit, so a small molecule at a reactor's pressure can be far slower, and a surface far faster. The rates aren't checked against measurements, and an error of 10 kJ/mol changes one 8-fold at 300 °C. The methods share their entropies, whose error can be tenfold too, and isn't in the spread.", "200 °C": {"log10_of_the_rate_per_s": {"ωB97M-V": -5.1, "PBE0-D3(BJ)": -4.5, "r²SCAN-D4": -5.3, "ωB97M(2)": -5.3, "CCSD(T)": -5.6}, "spread_across_methods_in_powers_of_ten": 1.1, "in_ωB97M-V": {"set_by": "the saddle", "ΔH_kJ_per_mol": 73, "log10_of_the_prefactor_of_exp(−ΔH/RT)_per_s": 2.9}}, "300 °C": {"log10_of_the_rate_per_s": {"ωB97M-V": -3.7, "PBE0-D3(BJ)": -3.1, "r²SCAN-D4": -3.8, "ωB97M(2)": -3.8, "CCSD(T)": -4.1}, "spread_across_methods_in_powers_of_ten": 0.9, "in_ωB97M-V": {"set_by": "the saddle", "ΔH_kJ_per_mol": 73, "log10_of_the_prefactor_of_exp(−ΔH/RT)_per_s": 3.0}}, "400 °C": {"log10_of_the_rate_per_s": {"ωB97M-V": -2.7, "PBE0-D3(BJ)": -2.2, "r²SCAN-D4": -2.8, "ωB97M(2)": -2.8, "CCSD(T)": -3.0}, "spread_across_methods_in_powers_of_ten": 0.8, "in_ωB97M-V": {"set_by": "the saddle", "ΔH_kJ_per_mol": 74, "log10_of_the_prefactor_of_exp(−ΔH/RT)_per_s": 3.1}}}, "species": [{"species": "TaCl5", "name": "tantalum pentachloride", "formula": "Cl5Ta", "spin": "singlet", "starts_relaxed": {"by the learned potential": 16, "by DFT, until clearly higher": 3}, "in_PBE0-D3(BJ)": {"bonds_to_the_centre": [{"ligand": "Cl", "count": 3, "distances_Å": {"Ta–Cl": 2.264}, "bond_order": 1.07, "relaxed_force_constant_N_per_m": 247, "ligand's_intrinsic_charge_e": -0.23}, {"ligand": "Cl", "count": 2, "distances_Å": {"Ta–Cl": 2.313}, "bond_order": 0.95, "relaxed_force_constant_N_per_m": 227, "ligand's_intrinsic_charge_e": -0.3}], "angles_degrees": {"Cl–Ta–Cl": [90, 120, 180]}, "centre's_charge_e": {"intrinsic": 1.3, "Bader": 2.6}, "dipole_moment_D": 0.01, "highest_filled_level_eV": -9.15, "orbital_gap_eV": 5.49, "zero_point_energy_kJ_per_mol": 17.2, "entropy_at_298_K_J_per_mol_K": 399, "strongest_harmonic_infrared_bands_[cm⁻¹,km/mol]": [[140, 9], [166, 10], [371, 182], [409, 194]], "atoms_Å": "Ta 0.000 0.000 0.000; Cl -1.525 -1.192 -1.175; Cl 1.696 -1.302 -0.883; Cl 0.947 1.844 -0.910; Cl -1.696 1.304 0.880; Cl 0.581 -0.656 2.087"}}, {"species": "SiH4", "name": "silane", "formula": "H4Si", "smiles": "[SiH4]", "spin": "singlet"}, {"species": "TaHCl4", "name": "tetrachlorohydridotantalum", "formula": "HCl4Ta", "spin": "singlet", "starts_relaxed": {"by the learned potential": 16, "by DFT, until clearly higher": 3}, "in_PBE0-D3(BJ)": {"bonds_to_the_centre": [{"ligand": "H", "count": 1, "distances_Å": {"Ta–H": 1.722}, "bond_order": 0.84, "relaxed_force_constant_N_per_m": 228, "ligand's_intrinsic_charge_e": -0.16}, {"ligand": "Cl", "count": 2, "distances_Å": {"Ta–Cl": 2.29}, "bond_order": 1.01, "relaxed_force_constant_N_per_m": 252, "ligand's_intrinsic_charge_e": -0.28}, {"ligand": "Cl", "count": 2, "distances_Å": {"Ta–Cl": 2.26}, "bond_order": 1.07, "relaxed_force_constant_N_per_m": 268, "ligand's_intrinsic_charge_e": -0.25}], "angles_degrees": {"Cl–Ta–Cl": [96, 122, 157], "Cl–Ta–H": [78, 119]}, "centre's_charge_e": {"intrinsic": 1.21, "Bader": 2.47}, "dipole_moment_D": 0.45, "highest_filled_level_eV": -8.66, "orbital_gap_eV": 5.42, "zero_point_energy_kJ_per_mol": 33.9, "entropy_at_298_K_J_per_mol_K": 381, "strongest_harmonic_infrared_bands_[cm⁻¹,km/mol]": [[368, 20], [383, 256], [409, 11], [906, 17], [1986, 88]], "atoms_Å": "Ta 0.000 0.000 0.000; H 0.245 1.136 -1.271; Cl 2.252 -0.191 -0.365; Cl -2.119 0.804 -0.321; Cl -0.493 -2.144 -0.519; Cl 0.180 0.693 2.144"}}, {"species": "SiH3Cl", "name": "chlorosilane", "formula": "H3ClSi", "spin": "singlet", "starts_relaxed": {"by the learned potential": 16, "by DFT, until clearly higher": 3}, "in_PBE0-D3(BJ)": {"bonds_to_the_centre": [{"ligand": "H", "count": 3, "distances_Å": {"Si–H": 1.48}, "bond_order": 0.94, "relaxed_force_constant_N_per_m": 290, "ligand's_intrinsic_charge_e": -0.12}, {"ligand": "Cl", "count": 1, "distances_Å": {"Si–Cl": 2.055}, "bond_order": 0.91, "relaxed_force_constant_N_per_m": 284, "ligand's_intrinsic_charge_e": -0.34}], "angles_degrees": {"Cl–Si–H": [108], "H–Si–H": [110]}, "centre's_charge_e": {"intrinsic": 0.7, "Bader": 2.76}, "dipole_moment_D": 1.29, "highest_filled_level_eV": -9.04, "orbital_gap_eV": 8.58, "zero_point_energy_kJ_per_mol": 68.4, "entropy_at_298_K_J_per_mol_K": 251, "strongest_harmonic_infrared_bands_[cm⁻¹,km/mol]": [[548, 68], [654, 44], [940, 341], [2242, 52], [2255, 182]], "atoms_Å": "Si 0.000 0.000 0.000; H 1.077 -0.801 -0.624; H 0.398 1.422 0.091; H -0.330 -0.532 1.341; Cl -1.676 -0.131 -1.182"}}], "run_times": ["search over shapes, conformers and spins, with the learned potential OrbMol-v2, 4 runs (5 to 6 atoms): 10 to 20 s each on 4 vCPUs (AMD EPYC).", "PBE0-D3(BJ) relaxations and vibrations, in the DFT code, 4 runs (5 to 6 atoms): 10 to 422 s each on 4 vCPUs (AMD EPYC).", "single points in four functionals, with PBE0's charges and bond orders, in the DFT code, 4 runs (5 to 6 atoms): 12 to 115 s each on 4 vCPUs (AMD EPYC).", "PBE0 single points without and with spin–orbit coupling, in the DFT code, 4 runs (5 to 6 atoms): 2 to 10 s each on 4 vCPUs (AMD EPYC).", "CCSD(T) in a triple-zeta basis, and MP2 in a quadruple-zeta one, in the DFT code, 3 runs (6 to 11 atoms): 32 to 337 s each on 16 vCPUs (AMD EPYC).", "CCSD(T) in a triple-zeta basis, and MP2 in a quadruple-zeta one, in the DFT code, 2 runs (5 atoms): 5 to 6 s each on 4 vCPUs (AMD EPYC).", "search for the saddle point, with the learned potential OrbMol-v2 (11 atoms): 92 s on 4 vCPUs (AMD EPYC).", "PBE0-D3(BJ) saddle search and vibrations, in the DFT code (11 atoms): 566 s on 8 vCPUs (AMD EPYC).", "single points in four functionals, with PBE0's charges and bond orders, in the DFT code (11 atoms): 88 s on 8 vCPUs (AMD EPYC).", "PBE0 single points without and with spin–orbit coupling, in the DFT code (11 atoms): 12 s on 8 vCPUs (AMD EPYC)."]}